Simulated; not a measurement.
{"material": "amorphous SiO₂/largely crystalline HfO₂ with an oxide layer of Ac, at 3.6×10¹⁴ cations/cm²", "family": "thinner and thicker dipole layers between amorphous silica and largely crystalline hafnia", "design": {"dopant": "Ac", "codopant": null, "share": 50, "cations": 4}, "added_cations_1e14_per_cm2": {"Ac": 3.63}, "method": "Learned potentials made this structure. NEP89 quenched the two films, and PET-MAD relaxed them, and then, with every mass set to 25 u, melted the middle of the stack at 5000 K, held it at 3200 K for 4.5 ps, cooled it to 1400 K in 9 ps and then to 100 K, and relaxed it. r²SCAN at 500 eV (PAW, Γ point, dipole correction) then relaxed it for up to 12 steps, towards 0.12 eV/Å. Atoms tagged 0 stayed where the potentials put them, and those tagged 2 moved as one body. The undoped stacks' and crystalline oxides' values were calculated beforehand in the DFT code, with the same PAW files. A threshold shift is the vacuum step of a blank, which is the same stack with a layer of HfO₂, less this stack's. The blank's layer has as many cations as this one. What HSE06 adds to the blank is taken from a blank with eight. No cell was tested for whether bonds still join the silica to the hafnia.", "check_against_measurements": "At this dose the method failed its check. With La, Al and Y, mean shifts from the blank were 0.165 V off, where predicting no shift gives 0.166, though the three came out in the measured order. From the stack with no layer, which wasn't the check's zero, they were 0.05 V off. The measured values were interpolated or scaled from other doses, and the other elements and quantities are unchecked at this one. No measured shift was compared for Ac.", "limits": "There is no silicon channel, gate metal or fixed charge, and the layer was put at the interface by hand. The potentials have no explicit long-range electrostatics. PET-MAD's energies favour large dipoles more than r²SCAN's do, so it probably exaggerates differences between layers. The slab's free faces can set its gap. The melt's height is fixed by an assumed volume for each oxide, which the added thickness mostly repeats.", "note": "This is one small glass. Its step scatters from glass to glass by 0.6 to 1.2 V, depending on the layer, so only the mean of many is a prediction. A state's shares are as the DFT code divides it among the atoms, and another division would give other shares.", "zero_of_the_shifts": "The blank only adds HfO₂ to HfO₂, which should shift nothing, yet its vacuum step lies 0.21 ± 0.05 V from that of the stack with no layer, for an unknown cause. So the zero of these shifts is unsure by about that much, and those from the blank were mostly more negative than the measured ones.", "threshold_shift_of_all_cells_V": {"mean": -0.321, "standard_error": 0.074, "cells": 128, "mean_from_the_stack_with_no_layer": -0.108}, "r2SCAN": {"vacuum_step_hafnia_less_silica_eV": -2.011, "slab_gap_eV": 3.987, "highest_filled_state_shares": {"O": 0.95, "Si": 0.03, "Hf": 0.01, "Ac": 0.01}, "lowest_empty_state_shares": {"O": 0.41, "Si": 0.0, "Hf": 0.59, "Ac": 0.0}, "threshold_shift_V": 0.637, "largest_force_left_eV_per_angstrom": 0.074, "dopants": {"Ac": {"effective_coordination_number": 4.97, "oxygen_bond_angstrom": 2.495, "share_of_its_oxygens_on_Si": 0.43, "share_of_its_oxygens_on_Hf": 0.62}}, "Si_O_Si_bridges": 43, "oxygens_on_one_Si": 10, "O_O_bonds": 0}, "structure_from_the_learned_potentials": {"cell_angstrom": [10.5, 10.5, 28.0], "elements": "O O O O Si O Si O O O O O Si O O Si Si Si O Si Si O O O Si O Si O O Si O O O Si O O O O O Si Si O O Si O O O O O Si Si O O O O O O Si Si O Si O O O Si Si O O Si O O Si O Hf Hf O O O O O O O O O O O O Hf O O Hf Hf O O O Hf Hf O O Hf O Hf Hf O Hf Hf Hf Hf O O Hf O Hf O O O O O O O O O O Hf O O O O Hf Hf Hf Hf O O O O Hf O Hf O O Hf O O Ac O O Ac O O Ac O Ac O", "tags": "0100111100100001010001101111000100100000111011001000101111110001101011012121122222111221122212221112111211211122221211112111212221121222222121111111111111", "positions_angstrom": [[7.958, 3.794, 7.548], [6.159, 8.579, 9.921], [5.118, 6.359, 5.248], [9.864, 5.05, 5.997], [2.948, 9.63, 9.502], [0.795, 2.811, 9.647], [3.56, 3.809, 10.979], [4.413, 1.564, 13.922], [9.252, 0.925, 7.699], [0.346, 1.408, 5.566], [6.255, 2.983, 12.451], [6.62, 9.999, 7.562], [1.799, 3.466, 8.51], [5.679, 4.941, 7.337], [5.818, 0.955, 5.389], [0.195, 7.301, 11.879], [1.825, 1.175, 6.244], [7.025, 7.836, 11.053], [1.164, 7.209, 6.455], [4.845, 2.131, 5.94], [5.746, 4.946, 5.704], [6.476, 3.451, 9.622], [4.94, 4.747, 11.188], [1.703, 10.051, 6.249], [0.946, 1.321, 10.295], [2.494, 4.361, 12.016], [8.822, 5.006, 12.707], [7.783, 4.681, 11.517], [5.318, 7.782, 7.577], [0.31, 5.913, 7.029], [3.46, 8.271, 5.903], [4.058, 2.281, 11.362], [8.858, 8.914, 8.728], [5.643, 9.071, 8.511], [3.243, 8.724, 10.839], [2.117, 8.838, 8.328], [7.311, 4.863, 5.239], [4.976, 3.59, 5.188], [1.847, 2.175, 7.532], [2.095, 8.552, 6.73], [9.356, 7.499, 9.296], [8.639, 0.81, 12.804], [7.863, 0.521, 10.126], [9.296, 1.217, 6.07], [10.086, 8.208, 13.017], [3.134, 3.836, 9.384], [4.357, 10.012, 8.829], [9.771, 6.56, 8.054], [8.136, 6.956, 10.215], [6.4, 3.652, 8.021], [5.002, 7.804, 5.977], [8.697, 2.614, 5.494], [0.102, 7.699, 10.323], [8.28, 0.032, 5.52], [10.345, 0.234, 9.885], [7.764, 9.047, 11.882], [2.286, 9.618, 13.19], [8.996, 0.024, 9.036], [5.123, 1.767, 12.493], [1.787, 7.121, 12.236], [6.719, 10.214, 5.924], [3.318, 1.574, 5.666], [5.481, 2.404, 7.45], [0.816, 1.584, 11.884], [7.6, 0.156, 11.718], [8.514, 4.124, 6.051], [2.314, 0.544, 9.936], [6.064, 8.851, 5.3], [6.391, 3.974, 11.137], [6.211, 6.983, 12.087], [1.253, 4.799, 7.761], [2.866, 8.358, 12.366], [6.241, 2.416, 20.989], [9.054, 9.416, 18.681], [7.706, 2.414, 22.381], [7.403, 3.034, 17.841], [10.12, 7.648, 19.133], [0.988, 5.916, 20.992], [0.988, 9.421, 20.988], [0.991, 2.419, 20.998], [8.964, 9.429, 20.791], [3.752, 7.67, 22.748], [9.899, 4.111, 19.109], [6.029, 0.494, 12.05], [7.672, 8.091, 18.009], [6.558, 4.162, 22.811], [3.715, 9.43, 20.792], [9.096, 2.333, 18.634], [6.541, 7.663, 15.211], [3.75, 4.168, 22.758], [5.128, 7.664, 21.282], [7.71, 5.913, 22.38], [10.382, 9.405, 17.107], [1.313, 7.669, 22.801], [8.966, 2.417, 20.799], [5.122, 0.666, 21.281], [3.791, 6.044, 18.513], [8.172, 5.829, 13.918], [2.114, 5.65, 17.54], [10.372, 0.669, 21.283], [2.373, 7.872, 18.711], [5.938, 8.222, 16.979], [0.934, 0.784, 17.274], [6.563, 7.664, 22.807], [3.555, 9.401, 18.758], [3.207, 2.379, 15.333], [7.711, 9.418, 22.377], [3.563, 2.357, 18.6], [10.332, 0.654, 19.145], [7.828, 0.58, 18.815], [2.46, 5.916, 22.377], [6.238, 9.416, 20.992], [2.459, 2.418, 22.386], [8.998, 4.168, 22.755], [4.988, 7.836, 19.099], [1.306, 0.666, 22.81], [2.135, 2.584, 17.23], [2.166, 0.343, 15.704], [4.08, 9.106, 16.758], [4.645, 2.141, 16.886], [8.997, 0.666, 22.756], [9.881, 1.881, 16.836], [1.538, 7.748, 15.589], [0.852, 7.189, 17.463], [6.555, 0.666, 22.807], [9.558, 3.661, 13.285], [3.748, 0.669, 22.754], [1.31, 4.17, 22.812], [10.375, 7.669, 21.279], [6.372, 1.234, 17.59], [2.837, 9.079, 15.057], [10.374, 4.166, 21.287], [5.155, 6.28, 17.065], [8.965, 5.919, 20.795], [9.002, 7.67, 22.748], [3.718, 5.914, 20.795], [2.459, 9.421, 22.376], [3.715, 2.421, 20.8], [5.122, 4.163, 21.286], [6.644, 10.16, 16.503], [6.239, 5.912, 20.996], [10.271, 1.864, 13.417], [2.423, 0.54, 18.707], [4.454, 4.17, 19.061], [1.534, 5.033, 13.967], [9.673, 6.426, 16.625], [3.845, 7.768, 13.581], [8.858, 8.059, 14.915], [4.987, 0.723, 19.058], [1.322, 2.621, 14.489], [8.212, 5.652, 18.383], [3.588, 4.254, 14.833], [5.525, 5.906, 13.967], [10.145, 5.766, 12.104]]}, "structure_after_r2SCAN": {"cell_angstrom": [10.5, 10.5, 28.0], "elements": "O O O O Si O Si O O O O O Si O O Si Si Si O Si Si O O O Si O Si O O Si O O O Si O O O O O Si Si O O Si O O O O O Si Si O O O O O O Si Si O Si O O O Si Si O O Si O O Si O Hf Hf O O O O O O O O O O O O Hf O O Hf Hf O O O Hf Hf O O Hf O Hf Hf O Hf Hf Hf Hf O O Hf O Hf O O O O O O O O O O Hf O O O O Hf Hf Hf Hf O O O O Hf O Hf O O Hf O O Ac O O Ac O O Ac O Ac O", "tags": "0100111100100001010001101111000100100000111011001000101111110001101011012121122222111221122212221112111211211122221211112111212221121222222121111111111111", "positions_angstrom": [[7.958, 3.794, 7.548], [6.248, 8.636, 9.892], [5.118, 6.359, 5.248], [9.864, 5.05, 5.997], [2.968, 9.586, 9.498], [0.862, 2.765, 9.682], [3.537, 3.768, 10.935], [4.369, 1.401, 13.758], [9.252, 0.925, 7.699], [0.346, 1.408, 5.566], [6.24, 2.898, 12.4], [6.62, 9.999, 7.562], [1.799, 3.466, 8.51], [5.679, 4.941, 7.337], [5.818, 0.955, 5.389], [0.265, 7.227, 11.743], [1.825, 1.175, 6.244], [7.021, 7.798, 11.018], [1.164, 7.209, 6.455], [4.845, 2.131, 5.94], [5.746, 4.946, 5.704], [6.472, 3.404, 9.603], [4.917, 4.687, 11.179], [1.703, 10.051, 6.249], [0.972, 1.271, 10.344], [2.442, 4.256, 11.958], [8.814, 5.023, 12.615], [7.735, 4.657, 11.478], [5.318, 7.782, 7.577], [0.31, 5.913, 7.029], [3.46, 8.271, 5.903], [4.069, 2.229, 11.243], [8.858, 8.914, 8.728], [5.643, 9.071, 8.511], [3.373, 8.517, 10.664], [2.117, 8.838, 8.328], [7.311, 4.863, 5.239], [4.976, 3.59, 5.188], [1.847, 2.175, 7.532], [2.095, 8.552, 6.73], [9.366, 7.504, 9.276], [8.581, 0.702, 12.918], [7.962, 0.501, 10.182], [9.296, 1.217, 6.07], [10.217, 8.198, 12.849], [3.155, 3.848, 9.332], [4.357, 10.012, 8.829], [9.771, 6.56, 8.054], [8.176, 6.945, 10.218], [6.4, 3.652, 8.021], [5.002, 7.804, 5.977], [8.697, 2.614, 5.494], [0.17, 7.681, 10.214], [8.28, 0.032, 5.52], [10.432, 0.182, 9.801], [7.76, 8.967, 11.934], [2.358, 9.52, 12.865], [9.039, 0.014, 9.035], [5.114, 1.677, 12.36], [1.847, 6.974, 12.056], [6.719, 10.214, 5.924], [3.318, 1.574, 5.666], [5.481, 2.404, 7.45], [0.677, 1.509, 11.912], [7.62, 0.087, 11.739], [8.514, 4.124, 6.051], [2.347, 0.454, 10.072], [6.064, 8.851, 5.3], [6.361, 3.922, 11.109], [6.116, 6.923, 11.929], [1.253, 4.799, 7.761], [2.948, 8.186, 12.172], [6.189, 2.369, 20.633], [9.018, 9.374, 18.335], [7.653, 2.366, 22.026], [7.373, 2.987, 17.454], [10.068, 7.615, 18.797], [0.936, 5.869, 20.636], [0.936, 9.373, 20.633], [0.938, 2.372, 20.643], [8.911, 9.382, 20.435], [3.7, 7.623, 22.392], [9.878, 4.032, 18.762], [6.03, 0.408, 11.951], [7.655, 8.081, 17.642], [6.506, 4.114, 22.455], [3.663, 9.383, 20.437], [9.053, 2.287, 18.243], [6.492, 7.702, 14.92], [3.698, 4.121, 22.403], [5.076, 7.617, 20.926], [7.658, 5.866, 22.025], [10.358, 9.353, 16.781], [1.261, 7.622, 22.445], [8.914, 2.37, 20.444], [5.07, 0.619, 20.925], [3.761, 5.994, 18.125], [8.176, 5.91, 13.774], [2.132, 5.644, 17.067], [10.32, 0.622, 20.928], [2.34, 7.787, 18.416], [5.902, 8.221, 16.655], [0.901, 0.75, 16.938], [6.511, 7.617, 22.451], [3.5, 9.33, 18.421], [3.172, 2.345, 15.063], [7.658, 9.37, 22.022], [3.509, 2.291, 18.29], [10.287, 0.633, 18.789], [7.789, 0.546, 18.478], [2.408, 5.869, 22.022], [6.185, 9.368, 20.636], [2.407, 2.37, 22.03], [8.946, 4.121, 22.399], [4.951, 7.792, 18.76], [1.254, 0.619, 22.454], [2.053, 2.535, 16.988], [2.061, 0.308, 15.365], [4.053, 9.11, 16.448], [4.587, 2.091, 16.603], [8.945, 0.618, 22.4], [9.801, 1.778, 16.4], [1.548, 7.765, 15.292], [0.826, 7.186, 17.103], [6.503, 0.619, 22.451], [9.47, 3.671, 13.255], [3.696, 0.622, 22.399], [1.257, 4.123, 22.457], [10.323, 7.622, 20.923], [6.326, 1.196, 17.259], [2.843, 9.079, 14.742], [10.322, 4.118, 20.931], [5.16, 6.237, 16.724], [8.913, 5.872, 20.439], [8.95, 7.623, 22.392], [3.665, 5.867, 20.439], [2.407, 9.374, 22.02], [3.663, 2.374, 20.444], [5.07, 4.115, 20.93], [6.629, 10.15, 16.167], [6.187, 5.865, 20.64], [10.18, 1.898, 13.468], [2.372, 0.454, 18.376], [4.39, 4.124, 18.72], [1.524, 5.111, 13.942], [9.71, 6.376, 16.298], [3.849, 7.638, 13.448], [8.779, 8.258, 14.599], [4.946, 0.656, 18.734], [1.285, 2.689, 14.371], [8.21, 5.649, 18.016], [3.622, 4.186, 14.655], [5.55, 5.773, 13.854], [10.15, 5.72, 11.976]]}, "run_times": ["melt and quench of 2 cells with the learned potential PET-MAD, 64 runs (154 atoms): 1,925 to 4,629 s each on 4 vCPUs (AMD EPYC, Intel Xeon).", "r²SCAN relaxation, 128 runs (154 atoms): 229 to 1,231 s each on 16 vCPUs (AMD EPYC, Intel Xeon).", "HSE06 single point, 4 runs (154 atoms): 626 to 1,275 s each on 16 vCPUs (AMD EPYC)."]}